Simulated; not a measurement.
{"formula": "AlTe", "space_group": "Fmm2", "property": "phonon spectrum", "method": {"name": "harmonic phonons by finite displacements in r²SCAN+rVV10", "program": "Our DFT code for the forces and phonopy 4.13 for the dynamical matrices, with our own scripts for the force constants, their interpolation and the sums", "known_error": "In our tests of r²SCAN, 11 of 136 crystals with a measured structure had an imaginary mode, and in 7 crystals whose lowest mode was at 20i to 73i cm⁻¹, VASP's lay within 9 cm⁻¹ of it. Those tests had phonopy's usual interpolation, and not this one, which hasn't been tested against measurement. It's least sure for the softest sound waves, which it can make too stiff or too soft, above all in layers, chains or molecules."}, "notes": ["The force constants are from frozen waves at 5 distinct wavevectors, on a superlattice that is at least 8 Å across.", "The LO–TO splitting is from Born charges and ε∞ found by perturbation theory in our DFT code with r²SCAN.", "The zone's boundary is listed only where a wave doubles the cell.", "A negative frequency is an imaginary one.", "Wavevectors q are in the reciprocal axes of the conventional cell. After ≡ comes the shortest equivalent one.", "The values leave out spin–orbit coupling.", "The remaining notes are on the crystal's structure and ground state.", "Without spin–orbit coupling, a narrow gap in r²SCAN+rVV10 of a compound of Sb, Te, Hg or Tl can be too wide as well as too narrow."], "caution": "Some of these results are doubtful; see the notes after them.", "values": {"has_imaginary_modes": true, "most_imaginary_frequency_cm-1": -13, "most_imaginary_at": "q = (0, 1, 0)", "highest_frequency_cm-1": 438, "optical_frequencies_at_gamma_cm-1": [47, 52, 101, 261, 261, 263, 263, 278, 438], "frequencies_at_zone_boundary_cm-1": {"q = (0, 1, 0)": [-13, 23, 33, 48, 48, 96, 261, 261, 263, 263, 284, 438], "q = (1, 0, 0) ≡ (0, 1, 1)": [47, 60, 76, 77, 101, 127, 227, 253, 254, 292, 321, 421], "q = (1/2, 1/2, 1/2)": [54, 55, 74, 78, 99, 129, 226, 252, 253, 294, 318, 422], "q = (0, 0, 1)": [56, 59, 69, 80, 96, 128, 227, 252, 255, 295, 314, 422]}, "dispersion_cm-1": {"(ζ, 0, 0)": {"ζ = 0": [0, 0, 0, 47, 52, 101, 261, 263, 263, 278, 293, 438], "ζ = 1/4*": [36, 45, 65, 66, 84, 99, 253, 258, 267, 285, 293, 431], "ζ = 1/2*": [46, 63, 84, 88, 101, 118, 229, 261, 272, 286, 299, 421], "ζ = 3/4*": [29, 68, 84, 94, 110, 119, 227, 266, 275, 280, 298, 419], "ζ = 1": [47, 60, 76, 77, 101, 127, 227, 253, 254, 292, 321, 421]}, "(0, ζ, 0)": {"ζ = 0": [0, 0, 0, 47, 52, 101, 261, 261, 263, 263, 285, 438], "ζ = 1/4*": [-5, 8, 12, 47, 52, 101, 261, 261, 263, 263, 285, 438], "ζ = 1/2*": [-9, 16, 23, 47, 50, 99, 261, 261, 263, 263, 284, 438], "ζ = 3/4*": [-12, 21, 30, 48, 49, 97, 261, 261, 263, 263, 284, 438], "ζ = 1": [-13, 23, 33, 48, 48, 96, 261, 261, 263, 263, 284, 438]}, "(0, 0, ζ)": {"ζ = 0": [0, 0, 0, 47, 52, 101, 261, 263, 263, 278, 293, 438], "ζ = 1/12*": [-3, 9, 17, 50, 53, 101, 261, 263, 263, 278, 293, 438], "ζ = 1/4*": [11, 24, 47, 57, 66, 99, 260, 263, 267, 276, 293, 435], "ζ = 1/2*": [33, 43, 68, 70, 90, 104, 251, 256, 260, 292, 294, 429], "ζ = 3/4*": [53, 55, 64, 76, 100, 121, 234, 253, 257, 295, 308, 424], "ζ = 1": [56, 59, 69, 80, 96, 128, 227, 252, 255, 295, 314, 422]}}, "density_of_states": {"bin_width_cm-1": 25, "percent_of_modes": [1, 8, 17, 13, 10, 1, 0, 0, 0, 6, 18, 12, 4, 0, 0, 0, 5, 3], "percent_imaginary": "<0.1"}, "mean_frequency_cm-1": null, "zero_point_energy_meV_per_atom": null, "vibrational_entropy_J_per_K_mol_atoms": null, "isochoric_heat_capacity_J_per_K_mol_atoms": null}, "structure": {"cell": {"a": 4.092, "b": 17.608, "c": 7.044}, "sites": [["Al", "8c", 0, 0.0728, 0], ["Te", "8c", 0, 0.1448, 0.3341]], "relaxed_in": "r²SCAN+rVV10", "starting_structure": "a calculated one from the Alexandria database"}, "ground_state": {"method": "r²SCAN+rVV10", "program": "our DFT code", "energy_above_hull_meV_per_atom": 6, "magnetic_order": "none"}, "notes_on_the_results": {"notes": ["For the interpolation, each force constant, apart from the dipoles' part, which is summed by Ewald's method, is shared among its pair's periodic images, with weights that fall as the seventh power of their distance, and the shares are then adjusted to meet Born and Huang's conditions of rotational invariance and zero stress. That leaves the modes at the superlattice's own wavevectors as they were calculated.", "There are imaginary modes at 1 of the 5 wavevectors that were calculated. The lowest calculated mode is 13i cm⁻¹ at the zone-boundary point q = (0, 1, 0). It has 83% of its kinetic energy on Te and 17% on Al, and moves the atoms mostly along c. So the crystal would probably distort at 0 K, unless zero-point motion prevents it. Heat can make such a structure stable, which harmonic phonons can't show.", "The optical frequencies at Γ are without the shift of the longitudinal modes, which takes none above the highest.", "The sums over the modes don't count as values, since they need every mode to be real. With every imaginary mode taken as a real one of the same size, the sums over the zone give a mean frequency of 185 cm⁻¹, a zero-point energy of 34.5 meV per atom, and at 298 K an entropy of 35.5 and a heat capacity of 22.8 J/(K·mol of atoms). The lowest gap in the spectrum runs from 129 to 226 cm⁻¹.", "The dispersion's lines are in the reciprocal axes of the conventional cell, and run from Γ up to the wave that doubles the primitive cell. A point with * is interpolated, which is least sure for the lowest branches, and can make a real mode imaginary, or an imaginary one real. At ζ = 0 the longitudinal modes have their shift for that direction. On a superlattice under 10 Å across, a low mode with * can be off by half or more, as one was in our test of HfVGe.", "The remaining notes are on the crystal's structure and ground state.", "The crystal's relaxation began in space group C2 with 4 atoms in the primitive cell, and ended within 0.03 Å of the higher symmetry of space group Fmm2."]}, "run_times": {"this_property": ["Our DFT code, r²SCAN+rVV10 single point, 33 runs: from 13 s (4 atoms, 192 k-points) to 37 s (8 atoms, 96 k-points) on 4 vCPUs (Intel Xeon), summing to 15 min.", "Our DFT code, r²SCAN DFPT permittivity and Born charges with their ground state (4 atoms, 120 k-points, further k-points of its own for the field's response): 53 s on 4 vCPUs (Intel Xeon).", "phonopy, phonon spectrum and thermal properties from given force constants (4 atoms): 2 s on 4 vCPUs (AMD EPYC).", "phonopy, phonon spectrum and thermal properties from given force constants (4 atoms): 5 s on 1 vCPU (Intel Xeon).", "phonopy, phonon density of states from given force constants (4 atoms): 2 s on 1 vCPU (Intel Xeon).", "phonopy, phonon dispersion from given force constants (4 atoms): 1 s on 1 vCPU (Intel Xeon).", "Together these used 64 vCPU-minutes."]}}